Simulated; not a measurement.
{"formula": "AgBO2", "space_group": "Cc", "property": "point defect", "of": {"defect": "Si on B's site"}, "method": {"name": "r²SCAN supercell at one k-point, searched from several starting structures in PBEsol, corrected for its size, and set against HSE06's band edges", "program": "VASP 6.6.1, with our DFT code for the band edges and the permittivity, and pydefect 0.10.1 for the correction", "known_error": "Twenty donors' levels were 0.15 eV from measured ones on average, but the seven deeper than 0.1 eV were 0.4 off and the worst 1.4; formation energies were 0.5 eV off for Schottky and Frenkel pairs, nearly all in halides, and a like calculation of neutral oxygen vacancies was 0.8 eV off."}, "notes": ["Charges from +1 to −1 were calculated, in a supercell of 72 atoms whose images lie 10.4 Å apart. There, at one mean-value k-point, away from Γ, VASP relaxed nine defect structures with PBEsol, and then, with r²SCAN, the best at each charge that the defect held. A relaxation stops, often at its first step in the second functional, once it is predicted to gain under 4 meV more in the first or 8 meV in the second, and that gain is counted. One that runs out of steps may have up to 50 meV left. The size correction (after Kumagai and Oba) uses a static permittivity of 4.4 to 7.5 by axis.", "The remaining notes are on the crystal's structure and ground state.", "r²SCAN puts Cu's and Ag's filled d levels too high, so such a compound's gap is typically 0.8 to 1.5 eV too narrow, and can close."], "caution": "Some of these results are doubtful; see the notes after them.", "values": {"host_band_gap_eV": 2.77, "stable_charges": [1, 0, -1], "transition_levels": [{"charges": "+1/0", "above_valence_band_eV": 0.74, "below_conduction_band_eV": 2.04}, {"charges": "0/-1", "above_valence_band_eV": 1.19, "below_conduction_band_eV": 1.58}], "formation_energy_with_fermi_level_at_valence_band_top_eV": {"+1": 2.78, "0": 3.52, "-1": 4.71}, "formation_energy_with_fermi_level_in_mid_gap_eV": 3.32, "growth_for_these_energies": {"chemical_potentials_from_elements_at_0_K_eV": {"Si": -8.42, "B": -5.99}, "in_equilibrium_with": ["the phases into which the crystal would decompose, in its place", "solid Ag₃B₅O₉ from the Materials Project", "solid Ag₃BO₃ from the Materials Project", "solid Ag₃O from the Materials Project", "solid Ag₄SiO₄ from the Materials Project"]}, "unpaired_electrons": {"+1": 0, "0": 1, "-1": 0}, "capture_of_a_carrier": {"charge_before": 0, "captures": "electron", "zero_phonon_line_eV": 1.58, "relaxation_energy_eV": 1.02, "mean_phonon_energy_meV": 48, "huang_rhys_factor": null, "classical_barrier_to_nonradiative_capture_eV": 0.08, "emission_peak_if_radiative_eV": null, "emission_width_at_300_K_eV": null}}, "structure": {"cell": {"a": 4.263, "b": 12.31, "c": 4.413, "beta": 99.51}, "sites": [["Ag", "4a", 0, 0.2405, 0], ["B", "4a", 0.1445, 0.0493, 0.6115], ["O", "4a", 0.0832, 0.0366, 0.2938], ["O", "4a", 0.2612, 0.1445, 0.7315]], "relaxed_in": "r²SCAN", "starting_structure": "a calculated one from the Open Quantum Materials Database"}, "ground_state": {"method": "r²SCAN", "program": "our DFT code", "energy_above_hull_meV_per_atom": 63, "magnetic_order": "none"}, "notes_on_the_results": {"notes": ["Aligned by the mean electrostatic potential, HSE06's valence-band top lies 0.68 eV below r²SCAN's, and its conduction-band bottom 0.42 eV above r²SCAN's, whose gap is 1.68 eV with the supercell's settings. Unless it is said below, a deep level stays put while those edges move, so its depth changes by that edge's shift.", "At a charge of +1, it has 3 O at 1.58 Å, where B had 3 O at 1.35 to 1.39 Å, and lies 0.7 Å off the site, and 2 O atoms have moved 0.6 to 0.8 Å off their sites. At a charge of 0, with one unpaired electron and 58% of the atoms' spin on one Ag, one Si and one O, it has 3 O at 1.63 Å, where B had 3 O at 1.35 to 1.39 Å, and lies 0.7 Å off the site. At a charge of −1, it has 3 O at 1.61 to 1.68 Å, where B had 3 O at 1.35 to 1.39 Å, and lies 0.4 Å off the site, and one O atom has moved 1.0 Å off its site.", "By these energies the crystal can't form from O₂ at 1000 K and 1 bar (−1.10 eV for O), so, of the growths that its competing phases allow, the one that needs the least of that gas is taken, whether or not it is the best. These energies put the crystal 63 meV per atom above its competing phases of other formulas, so it is taken as level with them, which narrows the chemical potentials' range or fixes them.", "At a charge of 0 the defect can capture an electron from the conduction-band bottom, which frees 1.58 eV. The atoms then move, by 11.2 amu^½ Å in mass-weighted distance, and give 1.02 eV to phonons, so the emission peaks at 0.56 eV. Of that relaxation, 0.22 eV is the correction for the cell's size, mostly for the ions' polarisation beyond it. The motion and its forces are only those within the cell. By the forces that set off that motion, the phonons' mean energy is 48 meV, and so the Huang–Rhys factor is 21. That makes the band 0.52 eV wide at half its height in the cold, and 0.61 eV at 300 K. The two states' parabolas cross 0.08 eV up, which is the classical barrier to capture without light. Any error in HSE06's gap passes into these energies. Stiff modes rule the phonons' mean energy, and far softer ones the atoms' motion, so that Huang–Rhys factor can't be trusted. By these energies so much of what the capture frees goes to phonons that it would hardly give light, so its peak and width are only for information. In our tests in GaN, this method's emission peaks were 0.15 to 0.9 eV too low.", "No growth is in equilibrium with so unstable a crystal. Its own atoms' chemical potentials are on average 0.06 eV higher than those that are used, and one element's may be many times that, which would shift the formation energies, but not the levels. The supercell's shape and volume were held, and the strain around this Si reaches its images, so the formation energies may be too high or too low.", "Only the nearest neighbours are listed, so longer bonds may be left out. HSE06 often makes so wide a gap too narrow, by a few tenths of an eV or, in the widest, by over 2 eV, so levels may lie further from one edge or both than is given, and one just inside the true gap may be missed. The edges' error also passes into the formation energies of charged states, and of those with a shallow or localised carrier.", "The remaining notes are on the crystal's structure and ground state.", "Another structure of this formula, one from the Materials Project in space group Pbcn, lies 63 meV per atom below the crystal."]}, "run_times": {"this_property": ["Our DFT code, r²SCAN single point (8 atoms, 80 k-points): 17 s on 4 vCPUs (AMD EPYC 7R43).", "Our DFT code, HSE06 single point (8 atoms, 80 k-points): 35 s on 16 vCPUs (AMD EPYC).", "Our DFT code, r²SCAN single point with band energies (8 atoms, 240 k-points, bands at 4 k-points): 17 s on 4 vCPUs (AMD EPYC).", "Our DFT code, r²SCAN DFPT Γ-point phonons, permittivity and Born charges with their ground state (8 atoms, 135 k-points, further k-points of its own for the field's response): 34 s on 16 vCPUs (AMD EPYC).", "pydefect, finite-size charge corrections, 11 runs: 2 to 3 s each on 4 vCPUs, summing to 25 s.", "Its runs, timed or not, include those on the perfect crystal, and any on an element, but not those behind its hull of competing phases."]}}